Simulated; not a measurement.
{"formula": "MgHgI2", "space_group": "R-3m", "property": "relaxed structure and formation energy", "method": {"name": "r²SCAN+rVV10", "program": "our DFT code"}, "notes": ["A learned potential took the relaxation's first steps, and DFT finished it. No distortion of lower symmetry was looked for, except any that an order of spins or orbitals brings, so the crystal may be unstable against one.", "The values with spin–orbit coupling rest on a further run, with no atom moved. All the others leave it out. In our tests on six compounds, our DFT code and VASP differed by 0.01 eV per atom on average in the coupling's effect on the formation energy.", "The hull is built from a list of measured and predicted phases of these elements, in the same method. Most of those were relaxed by a learned potential and then loosely by DFT, which in a few left the potential's cell as it was.", "The formation energy is relative to hcp Mg, solid Hg and solid I₂.", "Our list of phases has no other structure of this formula, so none was compared.", "The gap of a halide in r²SCAN+rVV10 is typically 25 to 35% too narrow, by our tests."], "values": {"formation_energy_eV_per_atom": -0.788, "energy_above_hull_meV_per_atom": 129, "cohesive_energy_eV_per_atom": 2.15, "band_gap_eV": 2.86, "gap_is_direct": false, "least_direct_gap_eV": 3.17, "density_g_per_cm3": 4.96, "volume_Å3_per_atom": 40.1, "magnetic_order": "none", "formation_energy_with_spin_orbit_eV_per_atom": -0.751, "band_gap_with_spin_orbit_eV": 2.79, "least_direct_gap_with_spin_orbit_eV": 3.1, "dimensions_of_bonding": 3, "is_polar": false, "nearest_neighbours_Å": {"Mg–I": 2.9, "Hg–I": 3.84}, "neighbours": {"Mg": "6 I at 2.90 Å [MgI₆ octahedron]", "Hg": "2 I at 3.84 Å (180° apart) [12 more I at 5.61 Å]", "I": "3 Mg at 2.90 Å and 1 Hg at 3.84 Å"}, "lowest_mixture_of_other_formulas": [{"formula": "MgI2", "space_group": "P-3m1", "share_of_atoms": 0.75, "formation_energy_eV_per_atom": -1.223, "structure_is_from": "the Materials Project"}, {"formula": "Hg", "share_of_atoms": 0.25}], "energy_above_that_mixture_meV_per_atom": 129}, "structure": {"cell": {"a": 4.091, "c": 33.206}, "sites": [["Mg", "3a", 0, 0, 0], ["Hg", "3b", 0, 0, 0.5], ["I", "6c", 0, 0, 0.3843]], "relaxed_in": "r²SCAN+rVV10", "before_relaxation": {"source": "a calculated one from the Alexandria database", "space_group": "R-3m", "cell": {"a": 4.176, "c": 35.836}, "sites": [["Mg", "3a", 0, 0, 0], ["Hg", "3b", 0, 0, 0.5], ["I", "6c", 0, 0, 0.3803]]}}, "notes_on_the_results": {"notes": ["Through its 6 I, Mg shares edges with 6 Mg. That count leaves out Hg.", "The crystal's strongest bonds, judged by their lengths, formed layers before its relaxation, and now form a three-dimensional network. A bond that joins them, Hg–I, has shortened from 4.29 to 3.84 Å.", "No moments survive from a start with parallel spins.", "The band gap is indirect, from a point near k = (0.33, 0.33, 0.33) to the zone-boundary point k = (0.5, 0, 0.5). The least direct gap lies at the zone-boundary point k = (0.5, 0, 0.5). Here k is in the reciprocal axes of the conventional cell."], "on_the_method": {"known_error": "On compounds with a large volume per atom in our tests, it missed measured formation enthalpies by 0.06 eV per atom and volumes by 1.7% on average. Its competing phases and elements may have used any of our builds. Put on one zero, their energies agreed within 0.13 meV per atom in nine of ten, but about one magnetic run in fifty ended in another state."}}, "run_times": {"relaxation_and_ground_state": ["The learned potential PET-MAD, first guess at the structure, which DFT may not use (4 atoms): 10 s on 4 vCPUs (AMD EPYC).", "Our DFT code, r²SCAN+rVV10 single point, 2 runs (4 atoms): 4 s (49 k-points) and 9 s (64 k-points, spin-polarised) on 4 vCPUs (Intel Xeon).", "Our DFT code, r²SCAN+rVV10 relaxation, 2 runs (4 atoms): 13 s (64 k-points, 6 steps) and 14 s (338 k-points, 2 steps) on 4 vCPUs (Intel Xeon).", "Our DFT code, r²SCAN+rVV10 single point with band energies, 2 runs (4 atoms, 100 k-points): 8 s (bands at 25 k-points) and 11 s (bands at 61 k-points) on 4 vCPUs (Intel Xeon).", "Our DFT code, r²SCAN+rVV10+SOC single point with band energies (4 atoms, 49 k-points, bands at 9 k-points): 9 s on 4 vCPUs (Intel Xeon).", "Together these used 5.2 vCPU-minutes."]}}